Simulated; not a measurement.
{"formula": "Ba3TeSe2", "space_group": "P-3m1", "property": "lattice thermal conductivity", "of": {"temperature_K": 600}, "method": {"name": "the phonons' Boltzmann equation with three-phonon, four-phonon and isotope scattering, and wave-like tunnelling between branches, on forces from r²SCAN+rVV10", "program": "The DFT code, phono3py 4.13 and FourPhonon 1.3, with our own scripts for the force constants", "known_error": "In our test of r²SCAN near 300 K on 44 crystals that are bonded in three dimensions, it lay typically 13% above single crystals' measured values and 50% above polycrystals', and one in ten was off by a factor of 2."}, "notes": ["Te and Se are ordered here on sites with like surroundings, over which a real sample may mix them at random. The conductivity is the ordered model's. Scattering by disorder is left out, so the disordered alloy's may be several times lower, above all where it mixes unlike masses.", "The conductivity is a mean over directions, for the perfect lattice as it is at 0 K, whether or not that survives to this temperature.", "The force constants were fitted to the forces in 124 randomly displaced supercells, with Born charges found by perturbation theory with r²SCAN.", "The strongest bonds set the cubic forces' share, which says little of a loosely held atom.", "The carriers' medians are weighted by the heat that each mode carries, and that of the free path needn't be the product of the other two. These medians follow whichever modes still carry the heat, so more scattering can raise them.", "Branches are counted from the lowest at each wavevector.", "The phonons' mesh has 2,023 wavevectors, and a listed mode's share of the heat is that of all its equivalent wavevectors together. The modes nearest Γ also stand for the longer waves that the mesh misses, so their shares, and those of the lowest frequencies, depend on the mesh. The four-phonon rates are sampled at random, so the lifetime and share of a mode that is scattered mostly that way can be far off.", "Tunnelling between branches is in the conductivity, and is left out of the shares of the heat and of the medians.", "An element's sites are numbered in the order in which the structure lists them.", "Wavevectors q are in the reciprocal axes of the conventional cell.", "The values leave out spin–orbit coupling.", "The remaining notes are on the crystal's structure and ground state.", "The gap in r²SCAN+rVV10 is typically 20 to 30% too narrow, by our tests.", "With spin–orbit coupling a gap in r²SCAN+rVV10 is usually too narrow, so it needn't be nearer the real one than the gap without."], "structure": {"cell": {"a": 4.763, "c": 11.7}, "sites": [["Ba", "1a", 0, 0, 0], ["Ba", "2d", "1/3", "2/3", 0.3199], ["Te", "1b", 0, 0, 0.5], ["Se", "2d", "1/3", "2/3", 0.8399]], "relaxed_in": "r²SCAN+rVV10", "starting_structure": "a calculated one from the Open Quantum Materials Database"}, "values": {"conductivity_W_per_m_K": 2.4, "conductivity_by_axis_W_per_m_K": {"a": 2.3, "b": 2.3, "c": 2.6}, "isotopically_pure_conductivity_W_per_m_K": 2.4, "conductivity_in_100_nm_grains_W_per_m_K": 2.0, "conductivity_by_axis_within_one_100_nm_grain_W_per_m_K": {"a": 1.9, "b": 1.9, "c": 2.0}, "frequency_below_which_heat_is_carried_in_100_nm_grains_cm-1": {"50%": 54, "90%": 89}, "percent_of_heat_by_the_lowest_three_branches_in_100_nm_grains": 53, "lattice_thermal_diffusivity_mm2_per_s": 2.2, "isochoric_heat_capacity_MJ_per_m3_K": 1.08, "heat_carriers": {"median_free_path_nm": 13, "median_speed_km_per_s": 1.7, "median_lifetime_ps": 7.2, "percent_of_heat_capacity_that_carries_half_the_heat": 5.1}, "frequency_below_which_heat_is_carried_cm-1": {"50%": 49, "90%": 86}, "percent_of_heat_by_frequency_cm-1": {"0 to 20": 15, "20 to 30": 13, "30 to 40": 11, "40 to 50": 13, "50 to 60": 14, "60 to 70": 12, "70 to 80": 8, "80 to 90": 8, "90 to 100": 3, "over 100": 5}, "percent_of_heat_by_branch": {"1": 25, "2": 19, "3": 16, "4": 7, "5": 8, "6": 5, "7 to 18": 19}, "modes_that_carry_the_most_heat": [{"branch": 1, "at": "q = (1/17, 0, 1/7)", "equivalent_wavevectors": 6, "frequency_cm-1": 10, "speed_km_per_s": 1.7, "lifetime_ps": 170, "percent_of_heat": 1.8}, {"branch": 2, "at": "q = (1/17, 0, 1/7)", "equivalent_wavevectors": 6, "frequency_cm-1": 11, "speed_km_per_s": 1.7, "lifetime_ps": 170, "percent_of_heat": 1.8}, {"branch": 1, "at": "q = (1/17, 1/17, 0)", "equivalent_wavevectors": 6, "frequency_cm-1": 14, "speed_km_per_s": 1.7, "lifetime_ps": 160, "percent_of_heat": 1.5}, {"branch": 3, "at": "q = (0, 0, 1/7)", "equivalent_wavevectors": 2, "frequency_cm-1": 14, "speed_km_per_s": 3.3, "lifetime_ps": 92, "percent_of_heat": 1.4}, {"branch": 3, "at": "q = (1/17, 0, 0)", "equivalent_wavevectors": 6, "frequency_cm-1": 17, "speed_km_per_s": 3.9, "lifetime_ps": 19, "percent_of_heat": 1.3}, {"branch": 3, "at": "q = (0, 1/17, 1/7)", "equivalent_wavevectors": 6, "frequency_cm-1": 22, "speed_km_per_s": 3.5, "lifetime_ps": 20, "percent_of_heat": 0.9}, {"branch": 1, "at": "q = (2/17, 1/17, 1/7)", "equivalent_wavevectors": 12, "frequency_cm-1": 22, "speed_km_per_s": 1.6, "lifetime_ps": 66, "percent_of_heat": 0.9}, {"branch": 1, "at": "q = (1/17, 1/17, 2/7)", "equivalent_wavevectors": 12, "frequency_cm-1": 19, "speed_km_per_s": 1.7, "lifetime_ps": 50, "percent_of_heat": 0.8}], "heat_capacity_weighted_anharmonic_linewidth_percent_of_frequency": 2.8, "that_linewidth_without_four_phonon_scattering_percent": 1.2, "cubic_forces_at_classical_thermal_displacements_percent_of_harmonic": 29, "four_phonon_percent_of_heat_carrying_phonons_scattering": 23, "tunnelling_percent_of_conductivity": 6}, "ground_state": {"method": "r²SCAN+rVV10", "program": "dft", "energy_above_hull_meV_per_atom": 11, "magnetic_order": "none"}, "notes_on_the_results": {"notes": ["The conductivity would be 46% higher without four-phonon scattering, and 3% lower in the relaxation-time approximation. The rise without four-phonon scattering is more than those collisions' share suggests, partly since it rests on modes with little other scattering, which are sampled coarsely.", "Our own correction for the longest sound waves, which phono3py's mesh samples poorly, gives 4% of the conductivity.", "The grains' walls are taken to scatter every phonon. The conductivity in grains includes 0.14 W/(m K) of tunnelling, which was calculated again with the walls' scattering added to the modes' widths. The values by axis within one grain include tunnelling.", "Tunnelling isn't calculated again for the mean values without four-phonon scattering and with one isotope of each element, but is held at 0.14 W/(m K).", "By the fitted force constants, the lowest optical mode at Γ is 60 cm⁻¹, moving the atoms mostly perpendicular to c, with 71% of its kinetic energy on Ba (54% on Ba1 and 17% on Ba2) and 21% on Te; and the lowest mode of the waves that double the cell, at A, is 33 cm⁻¹, moving the atoms mostly perpendicular to c, with 58% of its kinetic energy on Ba (58% on Ba2) and 33% on Te. Under 40 cm⁻¹ the fit can be off by tens of cm⁻¹, and can hide a weak instability. A mode can be low because its atoms are heavy, so these shares needn't show which atom is held most loosely.", "A separate calculation of its harmonic spectrum, by frozen waves, found no imaginary mode at its own wavevectors."]}, "run_times": {"this_property": ["Drawing of randomly displaced supercells: 1 s on 4 vCPUs (Intel Xeon).", "r²SCAN+rVV10 single point, 90 runs: from 7 s (18 atoms, 16 k-points) to 22 s (30 atoms, 2×2×2 k-mesh) on 16 vCPUs (AMD EPYC), summing to 17 min.", "r²SCAN+rVV10 single point, 38 runs: from 13 s (18 atoms, 2×2×2 k-mesh) to 24 s (24 atoms, 2×2×2 k-mesh) on 4 vCPUs (AMD EPYC), summing to 13 min.", "r²SCAN DFPT permittivity and Born charges with their ground state (6 atoms, 72 k-points, further k-points of its own for the field's response): 31 s on 4 vCPUs (AMD EPYC).", "phono3py and FourPhonon, phonon Boltzmann transport with three-phonon scattering and randomly sampled four-phonon processes, after a fit of force constants to given forces (6 atoms, 2,023 three-phonon q-points): 3.2 min on 16 vCPUs (AMD EPYC).", "Together these used 6.2 vCPU-hours."]}}